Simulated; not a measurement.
{"formula": "BaMg3Pb2", "space_group": "C2/m", "property": "orbital make-up of the electronic states", "method": {"name": "r²SCAN, with Löwdin's projections of the states", "program": "our DFT code", "known_error": "In our tests on 61 crystals, our DFT code and VASP agreed within 0.05 eV on a centre and 1 point on a share nine times in ten, but another choice of orbitals often changes a share by 10 to 60% of itself, and typically moves a centre by 0.1 eV, or by 0.3 for an early metal's d and 0.7 for a metal's p."}, "notes": ["Our DFT code projects the states on free atoms' orbitals, made orthogonal by Löwdin's method, and our own script averages over energy, so counts and shares are approximate.", "A shell's centre is the mean energy of the middle 80% of its filled states, over all its element's atoms, and its marks are the means around their 10% and 90% points. Its count includes its share of the bonds, so a formally empty shell has one too.", "Energies are from the Fermi level, and states are counted down to −17 eV. A shell may have gaps between its marks, so its centre is a mean and needn't be a level. Weight in a distant band can pull a mark far out, and the centre too.", "Densities of states are of both spins, and are converged to about 5%, except beside narrow peaks and in dips. Those at the Fermi level are averaged over about 0.1 eV, so beside a steep edge they take in its tail.", "The empty d shell of Ba is projected on for the shares, and not for the counts.", "The d shell of Ba is wide enough to take in part of the neighbours' states, so its weight at the Fermi level can be too high.", "These states are calculated without spin–orbit coupling, which would split Ba 5p and Pb 6p."], "caution": "Some of these results are doubtful; see the notes after them.", "structure": {"cell": {"a": 18.394, "b": 4.783, "c": 9.093, "beta": 115.66}, "sites": [["Ba", "4i", 0.141, 0, 0.0541], ["Mg", "4i", 0.0488, 0, 0.3896], ["Mg", "4i", 0.3146, 0, 0.545], ["Mg", "4i", 0.4105, 0, 0.3471], ["Pb", "4i", 0.2022, 0, 0.7024], ["Pb", "4i", 0.483, 0, 0.812]], "relaxed_in": "r²SCAN", "starting_structure": "a calculated one from the Alexandria database"}, "values": {"filled_shells": {"Ba 5p": {"electrons_per_atom": 6.0, "centre_eV": -14.45, "lower_mark_eV": -14.5, "upper_mark_eV": -14.4}, "Pb 6s": {"electrons_per_atom": 1.8, "centre_eV": -8.92, "lower_mark_eV": -9.7, "upper_mark_eV": -5.6}, "Pb 6p": {"electrons_per_atom": 4.2, "centre_eV": -2.16, "lower_mark_eV": -4.3, "upper_mark_eV": -0.8}}, "states_at_the_fermi_level_per_eV_per_atom": 0.29, "mean_states_per_eV_per_atom_in_ranges_from_the_fermi_level": {"−1.5 to 0 eV": 0.41, "−0.3 to 0 eV": 0.21, "0 to 0.3 eV": 0.32, "0 to 1.5 eV": 0.43}, "shares_at_the_fermi_level_percent": {"Pb 6p": 37, "Ba 5d": 16, "Pb 6s": 4, "the rest": 43}, "states_at_the_fermi_level_per_eV_per_atom_of_its_element": {"Ba 5d": 0.28, "Pb 6s": 0.031, "Pb 6p": 0.32}}, "ground_state": {"method": "r²SCAN", "program": "our DFT code", "energy_above_hull_meV_per_atom": 16, "magnetic_order": "none"}, "notes_on_the_results": {"notes": ["Within 1.5 eV of the Fermi level the density of states, per eV and atom and averaged over about 0.1 eV, is highest (0.77) at −1.45 eV. It stays above half of that from −2.58 to −0.93 eV, which reaches beyond those 1.5 eV. Within 1.5 eV of the Fermi level it is lowest (0.20) at −0.15 eV.", "The rest of the states lies in shells that aren't named, such as most elements' outer s, or in no orbital, as between the atoms. At the Fermi level it is so large that the named shells are a poor description. Most metals' empty p shells aren't projected on, so their neighbours' counts and shares take in part of that weight.", "The remaining notes are on the crystal's structure and ground state.", "Spin–orbit coupling takes the ground state's density of states at the Fermi level from 0.29 to 0.36 per eV per atom."]}, "run_times": {"this_property": ["Our DFT code, r²SCAN single point with density of states, 2 runs (12 atoms, 320 k-points, 1,568-point k-mesh for the density of states): 56 s to 2.2 min each on 16 vCPUs.", "Of these, the runs added for the analysis of the shells (methods run: r²SCAN) used 35 vCPU-minutes.", "Of these, the runs added for the analysis of the Fermi level (methods run: r²SCAN) used 15 vCPU-minutes.", "A calculation may also rest on runs that weren't added for it."]}}